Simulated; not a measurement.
{"material": "amorphous SiO₂/largely crystalline HfO₂ with an oxide layer of 50% Ti and 50% U", "family": "dipole layers between amorphous silica and largely crystalline hafnia", "design": {"dopant": "U", "codopant": "Ti", "share": 50}, "added_cations_1e14_per_cm2": {"Ti": 3.63, "U": 3.63}, "method": "Learned potentials made this structure. NEP89 quenched the two films, and PET-MAD relaxed them, and then, with every mass set to 25 u, melted the middle of the stack at 5000 K, held it at 3200 K for 4.5 ps, cooled it to 1400 K in 9 ps and then to 100 K, and relaxed it. r²SCAN at 500 eV (PAW, Γ point, dipole correction) then relaxed it for up to 12 steps, towards 0.12 eV/Å. Atoms tagged 0 stayed where the potentials put them, and those tagged 2 moved as one body. The undoped stacks' and crystalline oxides' values were calculated beforehand in the DFT code, with the same PAW files. A threshold shift is the vacuum step of a blank, which is the same stack with a layer of HfO₂, less this stack's.", "check_against_measurements": "This method missed its check: for six elements, differences between mean shifts were 0.32 V off, where 0.25 was allowed and predicting no change gives 0.44. That supports a large change's direction, and not its size. The other quantities are unchecked. Measured with Ti alone, in other stacks: about +0.25 V for 1 nm of its oxide (Maeng et al., Applied Physics Letters 96, 082905, 2010). No measured shift was compared for U.", "limits": "There is no silicon channel, gate metal or fixed charge, and the layer was put at the interface by hand. The potentials have no explicit long-range electrostatics. PET-MAD's energies favour large dipoles more than r²SCAN's do, so it probably exaggerates differences between layers. The slab's free faces can set its gap. The melt's height is fixed by an assumed volume for each oxide, which the added thickness mostly repeats.", "note": "This is one small glass. Its step scatters from glass to glass by 0.6 to 1.2 V, depending on the layer, so only the mean of many is a prediction. A state's shares are as the DFT code divides it among the atoms, and another division would give other shares.", "zero_of_the_shifts": "The blank only adds HfO₂ to HfO₂, which should shift nothing, yet its vacuum step lies 0.26 ± 0.05 V from that of the stack with no layer, for an unknown cause. So the zero of these shifts is unsure by about that much, and those from the blank were mostly more negative than the measured ones. This layer's mean shift is negative from the blank and positive from the stack with no layer, so the calculation doesn't show which way it moves a threshold.", "threshold_shift_of_all_cells_V": {"mean": -0.193, "standard_error": 0.068, "cells": 116, "mean_from_the_stack_with_no_layer": 0.072}, "r2SCAN": {"vacuum_step_hafnia_less_silica_eV": -0.911, "slab_gap_eV": 1.196, "highest_filled_state_shares": {"Si": 0.0, "O": 0.95, "Hf": 0.04, "U": 0.01, "Ti": 0.0}, "lowest_empty_state_shares": {"Si": 0.0, "O": 0.11, "Hf": 0.01, "U": 0.89, "Ti": 0.0}, "threshold_shift_V": -1.111, "largest_force_left_eV_per_angstrom": 0.096, "dopants": {"Ti": {"effective_coordination_number": 4.46, "oxygen_bond_angstrom": 1.876, "share_of_its_oxygens_on_Si": 0.17, "share_of_its_oxygens_on_Hf": 0.61}, "U": {"effective_coordination_number": 5.52, "oxygen_bond_angstrom": 2.077, "share_of_its_oxygens_on_Si": 0.17, "share_of_its_oxygens_on_Hf": 0.61}}, "Si_O_Si_bridges": 41, "oxygens_on_one_Si": 14, "O_O_bonds": 0}, "structure_from_the_learned_potentials": {"cell_angstrom": [10.5, 10.5, 30.0], "elements": "Si O Si O Si O Si Si O O O Si O Si O O O Si O O O O Si O Si O O O O Si O O O O O O Si Si Si Si Si O O O O O Si O O O O O O O O O Si O O O Si Si O O O Si O Si O O Si Si O O Hf Hf O O Hf O Hf O O O O Hf Hf O Hf O Hf O O Hf O O O O O Hf O Hf O O O O Hf O O O O Hf O O Hf O O Hf Hf O O Hf O Hf Hf O Hf O O O Hf O O O Hf O O O O O O Hf Hf O O O O U O O O U O O O O O O O U O O Ti Ti O O U O O O Ti Ti", "tags": "0101000011111101111111011001100100101110100001111000001000010100110100101212211221211221122211122111212111112212111122111222121212212212221212221111111111111111111111111111", "positions_angstrom": [[3.743, 9.258, 7.364], [4.262, 4.489, 10.439], [0.996, 9.025, 6.523], [3.455, 1.917, 11.088], [5.669, 6.847, 7.53], [3.729, 0.395, 7.578], [1.188, 6.043, 6.203], [9.689, 3.949, 5.972], [1.448, 7.964, 10.532], [9.839, 5.66, 15.706], [5.494, 5.647, 12.63], [8.712, 1.315, 9.433], [6.908, 1.074, 15.706], [10.077, 3.45, 10.971], [6.398, 7.084, 8.955], [7.918, 9.385, 12.859], [0.006, 6.046, 18.055], [8.574, 7.936, 12.405], [0.238, 4.577, 10.012], [8.852, 0.258, 10.693], [10.116, 8.424, 12.284], [7.307, 5.77, 16.234], [3.985, 4.706, 6.325], [9.472, 4.15, 12.261], [5.351, 1.162, 15.18], [5.349, 4.508, 5.399], [6.988, 3.467, 7.232], [8.89, 2.752, 10.134], [4.801, 10.12, 14.866], [10.188, 5.199, 8.638], [9.614, 4.097, 7.599], [0.69, 2.255, 11.383], [8.946, 6.193, 8.922], [3.477, 3.138, 6.563], [1.859, 5.62, 16.156], [4.702, 2.614, 8.645], [6.542, 2.628, 13.064], [1.122, 7.849, 12.12], [3.76, 3.039, 9.888], [4.295, 1.884, 7.26], [5.653, 4.717, 11.293], [2.595, 9.152, 6.215], [4.532, 5.652, 7.575], [8.241, 4.316, 5.266], [0.747, 9.041, 8.133], [2.215, 2.758, 9.29], [0.462, 5.098, 16.784], [7.987, 7.583, 10.948], [3.499, 7.908, 15.492], [8.18, 1.117, 6.228], [0.695, 7.567, 5.856], [9.844, 1.242, 8.238], [0.072, 10.287, 6.034], [0.232, 5.026, 5.386], [1.72, 0.079, 10.069], [2.716, 5.594, 5.8], [6.854, 4.629, 6.081], [5.634, 1.477, 6.448], [7.288, 1.22, 8.639], [6.018, 3.199, 11.666], [9.772, 1.103, 6.586], [8.567, 0.298, 12.313], [5.046, 8.304, 7.028], [3.22, 8.6, 8.757], [6.957, 5.189, 10.464], [7.622, 6.503, 9.814], [6.85, 6.189, 6.591], [1.777, 9.067, 9.405], [0.929, 5.877, 7.814], [10.278, 2.436, 5.788], [1.941, 1.631, 10.485], [7.044, 1.832, 7.143], [7.142, 10.316, 19.417], [3.045, 3.015, 22.721], [9.421, 10.103, 15.378], [1.796, 6.507, 24.307], [5.899, 4.761, 24.731], [5.45, 6.431, 19.702], [10.499, 1.758, 17.934], [0.649, 4.758, 24.734], [1.796, 3.009, 24.307], [1.794, 1.264, 21.19], [8.294, 3.008, 22.721], [4.347, 8.196, 20.978], [10.472, 10.39, 19.458], [9.708, 8.257, 23.203], [7.046, 3.01, 24.308], [3.392, 2.878, 19.283], [8.85, 3.022, 20.471], [0.652, 8.258, 24.728], [4.458, 8.261, 23.203], [5.573, 10.011, 22.918], [6.878, 3.89, 20.502], [2.04, 3.174, 20.716], [4.69, 5.408, 15.768], [0.651, 1.26, 24.73], [8.293, 6.512, 22.721], [2.181, 1.015, 13.774], [2.21, 8.77, 12.907], [8.649, 7.086, 17.298], [3.092, 4.763, 24.679], [3.31, 6.376, 20.374], [0.322, 6.506, 22.918], [3.216, 5.776, 18.472], [3.785, 10.151, 19.342], [4.254, 7.938, 17.73], [1.856, 10.186, 20.099], [0.594, 9.085, 15.188], [0.324, 3.01, 22.917], [3.043, 10.009, 22.72], [9.046, 0.368, 17.197], [9.709, 4.757, 23.204], [5.685, 2.172, 18.593], [1.568, 5.264, 20.614], [7.16, 1.03, 17.762], [1.769, 7.9, 20.08], [8.343, 1.263, 24.679], [1.795, 10.008, 24.304], [8.834, 9.712, 20.364], [7.963, 5.854, 18.943], [8.59, 8.434, 15.865], [9.709, 1.26, 23.203], [5.901, 1.259, 24.733], [7.045, 6.51, 24.306], [3.806, 1.226, 17.948], [3.093, 8.26, 24.678], [0.137, 6.716, 19.997], [3.093, 1.261, 24.672], [9.777, 8.12, 21.204], [8.34, 4.761, 24.676], [4.458, 4.761, 23.204], [6.712, 8.11, 17.785], [8.344, 8.26, 24.679], [8.293, 10.011, 22.722], [10.209, 5.305, 13.706], [5.572, 3.01, 22.919], [3.044, 6.51, 22.721], [5.902, 8.262, 24.73], [4.218, 4.587, 21.085], [0.32, 10.008, 22.917], [0.382, 3.544, 17.122], [4.461, 1.26, 23.202], [7.047, 10.01, 24.308], [5.572, 6.512, 22.916], [1.05, 6.364, 12.747], [8.499, 2.379, 18.601], [9.341, 8.137, 18.838], [5.491, 8.74, 19.266], [2.805, 10.292, 16.521], [7.165, 8.06, 20.628], [5.432, 10.269, 17.428], [6.394, 5.768, 14.567], [9.777, 0.578, 13.411], [4.824, 1.545, 21.113], [9.361, 5.01, 21.033], [0.308, 1.272, 15.734], [0.261, 2.954, 19.748], [4.361, 1.937, 16.176], [7.088, 3.833, 14.025], [2.517, 9.65, 14.764], [6.06, 7.736, 14.946], [0.708, 3.647, 14.177], [0.653, 1.87, 14.065], [3.437, 6.277, 16.763], [9.128, 1.191, 21.154], [7.612, 1.519, 12.647], [7.156, 6.006, 20.677], [5.294, 1.922, 13.768], [1.823, 1.039, 18.416], [8.443, 6.642, 13.388], [5.127, 2.97, 20.213], [5.164, 8.718, 16.207]]}, "structure_after_r2SCAN": {"cell_angstrom": [10.5, 10.5, 30.0], "elements": "Si O Si O Si O Si Si O O O Si O Si O O O Si O O O O Si O Si O O O O Si O O O O O O Si Si Si Si Si O O O O O Si O O O O O O O O O Si O O O Si Si O O O Si O Si O O Si Si O O Hf Hf O O Hf O Hf O O O O Hf Hf O Hf O Hf O O Hf O O O O O Hf O Hf O O O O Hf O O O O Hf O O Hf O O Hf Hf O O Hf O Hf Hf O Hf O O O Hf O O O Hf O O O O O O Hf Hf O O O O U O O O U O O O O O O O U O O Ti Ti O O U O O O Ti Ti", "tags": "0101000011111101111111011001100100101110100001111000001000010100110100101212211221211221122211122111212111112212111122111222121212212212221212221111111111111111111111111111", "positions_angstrom": [[3.743, 9.258, 7.364], [4.217, 4.426, 10.437], [0.996, 9.025, 6.523], [3.443, 1.849, 11.063], [5.669, 6.847, 7.53], [3.729, 0.395, 7.578], [1.188, 6.043, 6.203], [9.689, 3.949, 5.972], [1.433, 7.807, 10.419], [9.854, 5.324, 15.659], [5.526, 5.481, 12.584], [8.712, 1.247, 9.419], [7.019, 0.685, 15.521], [10.077, 3.367, 10.954], [6.398, 7.084, 8.955], [8.066, 9.23, 12.906], [0.075, 5.722, 17.958], [8.647, 7.743, 12.417], [0.204, 4.526, 10.007], [8.894, 0.096, 10.595], [10.186, 8.204, 12.225], [7.348, 5.432, 16.117], [3.985, 4.706, 6.325], [9.485, 4.019, 12.277], [5.452, 0.793, 15.01], [5.349, 4.508, 5.399], [6.988, 3.467, 7.232], [8.87, 2.659, 10.166], [4.883, 9.756, 14.728], [10.188, 5.199, 8.638], [9.614, 4.097, 7.599], [0.694, 2.177, 11.338], [8.946, 6.193, 8.922], [3.477, 3.138, 6.563], [1.868, 5.353, 15.988], [4.702, 2.614, 8.645], [6.52, 2.375, 12.918], [1.184, 7.622, 12.008], [3.729, 2.978, 9.874], [4.295, 1.884, 7.26], [5.649, 4.582, 11.22], [2.595, 9.152, 6.215], [4.532, 5.652, 7.575], [8.241, 4.316, 5.266], [0.747, 9.041, 8.133], [2.2, 2.668, 9.252], [0.527, 4.774, 16.698], [7.941, 7.452, 11.004], [3.551, 7.61, 15.369], [8.18, 1.117, 6.228], [0.695, 7.567, 5.856], [9.844, 1.242, 8.238], [0.072, 10.287, 6.034], [0.232, 5.026, 5.386], [1.712, -0.017, 10.112], [2.716, 5.594, 5.8], [6.854, 4.629, 6.081], [5.634, 1.477, 6.448], [7.288, 1.22, 8.639], [5.99, 3.05, 11.569], [9.772, 1.103, 6.586], [8.641, 0.135, 12.218], [5.046, 8.304, 7.028], [3.22, 8.6, 8.757], [6.929, 5.086, 10.374], [7.6, 6.439, 9.802], [6.85, 6.189, 6.591], [1.77, 9.002, 9.397], [0.929, 5.877, 7.814], [10.278, 2.436, 5.788], [1.938, 1.546, 10.456], [7.044, 1.832, 7.143], [7.195, 9.943, 19.24], [3.04, 2.603, 22.592], [9.421, 9.851, 15.21], [1.791, 6.095, 24.179], [5.894, 4.349, 24.603], [5.503, 6.033, 19.589], [10.557, 1.411, 17.809], [0.644, 4.346, 24.605], [1.791, 2.597, 24.179], [1.847, 0.862, 21.049], [8.289, 2.596, 22.593], [4.381, 7.807, 20.824], [10.543, 9.992, 19.346], [9.703, 7.845, 23.075], [7.041, 2.597, 24.179], [3.436, 2.488, 19.159], [8.883, 2.61, 20.342], [0.647, 7.846, 24.599], [4.453, 7.849, 23.074], [5.568, 9.599, 22.789], [6.917, 3.522, 20.359], [2.079, 2.769, 20.602], [4.752, 5.15, 15.688], [0.646, 0.848, 24.602], [8.288, 6.1, 22.592], [2.26, 0.763, 13.713], [2.321, 8.508, 12.757], [8.724, 6.764, 17.154], [3.087, 4.351, 24.551], [3.327, 5.966, 20.244], [0.317, 6.094, 22.789], [3.246, 5.39, 18.334], [3.873, 9.821, 19.194], [4.269, 7.599, 17.641], [1.922, 9.804, 19.949], [0.654, 8.909, 14.978], [0.319, 2.598, 22.789], [3.038, 9.596, 22.591], [9.108, 0.009, 17.076], [9.704, 4.345, 23.076], [5.738, 1.78, 18.471], [1.589, 4.875, 20.476], [7.225, 0.679, 17.612], [1.812, 7.512, 19.961], [8.338, 0.851, 24.55], [1.79, 9.596, 24.176], [8.881, 9.325, 20.213], [8.01, 5.542, 18.814], [8.727, 8.136, 15.75], [9.704, 0.848, 23.075], [5.896, 0.847, 24.604], [7.04, 6.098, 24.178], [3.861, 0.882, 17.794], [3.088, 7.847, 24.549], [0.177, 6.342, 19.902], [3.088, 0.849, 24.544], [9.764, 7.709, 21.074], [8.335, 4.348, 24.547], [4.453, 4.349, 23.076], [6.712, 7.743, 17.586], [8.339, 7.848, 24.551], [8.288, 9.599, 22.594], [10.35, 5.105, 13.673], [5.567, 2.598, 22.79], [3.038, 6.098, 22.592], [5.896, 7.85, 24.602], [4.219, 4.179, 20.95], [0.315, 9.596, 22.789], [0.49, 3.23, 17.055], [4.456, 0.847, 23.073], [7.042, 9.598, 24.18], [5.567, 6.1, 22.788], [1.144, 6.133, 12.616], [8.541, 2.021, 18.465], [9.36, 7.795, 18.704], [5.542, 8.372, 19.171], [2.876, 9.983, 16.379], [7.185, 7.688, 20.475], [5.498, 9.902, 17.261], [6.457, 5.492, 14.461], [9.857, 0.453, 13.266], [4.871, 1.134, 20.972], [9.346, 4.633, 20.885], [0.29, 1.046, 15.625], [0.29, 2.559, 19.649], [4.503, 1.582, 16.036], [7.036, 3.533, 13.954], [2.607, 9.361, 14.613], [6.175, 7.45, 14.809], [0.837, 3.436, 14.088], [0.738, 1.657, 13.99], [3.461, 5.97, 16.647], [9.136, 0.784, 21.012], [7.639, 1.332, 12.476], [7.212, 5.609, 20.552], [5.338, 1.538, 13.588], [1.871, 0.679, 18.27], [8.549, 6.437, 13.378], [5.16, 2.569, 20.088], [5.238, 8.357, 16.119]]}, "run_times": ["melt and quench of 2 cells with the learned potential PET-MAD, 64 runs (172 atoms): 2,239 to 7,518 s each on 4 vCPUs (AMD EPYC, Intel Xeon).", "r²SCAN relaxation, 127 runs (172 atoms): 419 to 7,161 s each on 16 vCPUs (AMD EPYC, Intel Xeon).", "HSE06 single point, 3 runs (172 atoms): 728 to 854 s each on 16 vCPUs (AMD EPYC)."]}